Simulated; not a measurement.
{"formula": "Na2ZrSi4O11·2H2O", "space_group": "P2_1/c", "property": "Bader charges", "method": {"name": "r²SCAN, with Bader's analysis of the density", "program": "our DFT code", "known_error": "In our tests on over 100 crystals, our DFT code's and VASP's mean charges of an element differed by 0.01 e in the median, and by about 0.3 e at most, in perchlorates, where our DFT code's match a calculation with all the electrons."}, "notes": ["Sites are numbered by element in the order of the structure's list, and are given only where an element's atoms differ by 0.05 e or more.", "A Bader charge is not an oxidation state: in a salt it's usually smaller, and in an alloy it also counts how the atoms share the space.", "Our own script averages the atoms' charges, and gives any maximum of the density on a bond between two like atoms of a non-metal or metalloid to those atoms.", "The remaining notes are on the crystal's structure and ground state.", "The gap in r²SCAN is typically 20 to 30% too narrow, by our tests."], "structure": {"cell": {"a": 9.187, "b": 8.819, "c": 7.566, "beta": 113.33}, "sites": [["Na", "4e", 0.2062, 0.1873, 0.7127], ["Zr", "2a", 0, 0, 0], ["H", "4e", 0.3445, 0.1114, 0.1061], ["H", "4e", 0.4813, 0.21, 0.0918], ["Si", "4e", 0.1687, 0.6569, 0.1995], ["Si", "4e", 0.3185, 0.5585, 0.9133], ["O", "2d", 0.5, 0, 0.5], ["O", "4e", 0.0286, 0.7333, 0.5643], ["O", "4e", 0.1153, 0.533, 0.3165], ["O", "4e", 0.2155, 0.0425, 0.2308], ["O", "4e", 0.25, 0.5537, 0.081], ["O", "4e", 0.3153, 0.7363, 0.847], ["O", "4e", 0.3666, 0.1996, 0.0437]], "relaxed_in": "r²SCAN", "starting_structure": "a calculated one from the Materials Project"}, "values": {"mean_charges_e": {"Na": 0.9, "Zr": 2.78, "H": 0.62, "Si": 3.34, "O": -1.57}, "charges_of_unlike_sites_e": {"O1": -1.69, "O2": -1.58, "O3": -1.57, "O4": -1.56, "O5": -1.7, "O6": -1.68, "O7": -1.27}, "mean_basin_volumes_Å3": {"Na": 8.6, "Zr": 9.9, "H": 2.0, "Si": 2.8, "O": 17.4}}, "ground_state": {"method": "r²SCAN", "program": "our DFT code", "energy_above_hull_meV_per_atom": 0, "magnetic_order": "none"}, "notes_on_the_results": {"notes": ["The basins leave out 3% of the cell, where the density is under 0.001 electrons per bohr³."]}, "run_times": {"this_property": ["Our DFT code, r²SCAN single point with Bader charges (48 atoms, 72 k-points): 29 s on 16 vCPUs (Intel Xeon)."]}}